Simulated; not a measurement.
{"material": "amorphous SiO₂/largely crystalline HfO₂ with an oxide layer of 75% Pm and 25% W", "family": "dipole layers between amorphous silica and largely crystalline hafnia", "design": {"dopant": "W", "codopant": "Pm", "share": 75}, "added_cations_1e14_per_cm2": {"Pm": 5.44, "W": 1.81}, "method": "Learned potentials made this structure. NEP89 quenched the two films, and PET-MAD relaxed them, and then, with every mass set to 25 u, melted the middle of the stack at 5000 K, held it at 3200 K for 4.5 ps, cooled it to 1400 K in 9 ps and then to 100 K, and relaxed it. r²SCAN in our DFT code at 500 eV (PAW, Γ point, dipole correction) then relaxed it for up to 12 steps, towards 0.12 eV/Å. Atoms tagged 0 stayed where the potentials put them, and those tagged 2 moved as one body. The undoped stacks' and crystalline oxides' values were calculated beforehand in our DFT code, with the same PAW files. A threshold shift is the vacuum step of a blank, which is the same stack with a layer of HfO₂, less this stack's. The learned potential is poor for open 4f shells, so it melted La in place of Pm, and only the DFT relaxation tells the two apart. There Pm is trivalent, with its 4f electrons held in the core, so their levels are left out of the gap.", "check_against_measurements": "This method missed its check: for six elements, differences between mean shifts were 0.32 V off, where 0.25 was allowed and predicting no change gives 0.44. That supports a large change's direction, and not its size. The other quantities are unchecked. No measured shift was compared for Pm. No measured shift was compared for W.", "limits": "There is no silicon channel, gate metal or fixed charge, and the layer was put at the interface by hand. The potentials have no explicit long-range electrostatics. PET-MAD's energies favour large dipoles more than r²SCAN's do, so it probably exaggerates differences between layers. The slab's free faces can set its gap. The melt's height is fixed by an assumed volume for each oxide, which the added thickness mostly repeats.", "note": "This is one small glass. Its step scatters from glass to glass by 0.6 to 1.2 V, depending on the layer, so only the mean of many is a prediction. A state's shares are as our DFT code divides it among the atoms, and another division would give other shares.", "caution": "Some of these results are doubtful; see the notes after them.", "zero_of_the_shifts": "The blank only adds HfO₂ to HfO₂, which should shift nothing, yet its vacuum step lies 0.26 ± 0.05 V from that of the stack with no layer, for an unknown cause. So the zero of these shifts is unsure by about that much, and those from the blank were mostly more negative than the measured ones.", "threshold_shift_of_all_cells_V": {"mean": -0.418, "standard_error": 0.075, "cells": 128, "mean_from_the_stack_with_no_layer": -0.153}, "r2SCAN": {"vacuum_step_hafnia_less_silica_eV": 1.497, "slab_gap_eV": 2.847, "highest_filled_state_shares": {"O": 0.95, "Si": 0.0, "Hf": 0.05, "W": 0.0, "Pm": 0.0}, "lowest_empty_state_shares": {"O": 0.65, "Si": 0.34, "Hf": 0.0, "W": 0.0, "Pm": 0.01}, "threshold_shift_V": -2.914, "largest_force_left_eV_per_angstrom": 0.086, "dopants": {"Pm": {"effective_coordination_number": 5.54, "oxygen_bond_angstrom": 2.377, "share_of_its_oxygens_on_Si": 0.48, "share_of_its_oxygens_on_Hf": 0.44}, "W": {"effective_coordination_number": 4.88, "oxygen_bond_angstrom": 1.857, "share_of_its_oxygens_on_Si": 0.22, "share_of_its_oxygens_on_Hf": 0.33}}, "Si_O_Si_bridges": 42, "oxygens_on_one_Si": 12, "O_O_bonds": 0}, "structure_from_the_learned_potentials": {"cell_angstrom": [10.5, 10.5, 30.0], "elements": "O O O O O O Si O O O O O Si Si O O Si O O Si O O Si Si O O O Si O Si Si O O O O O Si O O O Si O O Si Si Si O Si Si Si Si Si O O Si Si O O O O O Si O O Si O O O O O O O Hf O Hf Hf O Hf Hf Hf O Hf O O O O O O O Hf Hf O Hf Hf O O O O Hf O O O Hf O O O O Hf O O O O O Hf O O O Hf Hf Hf O Hf O O O Hf Hf O O O O O O O O O O Hf Hf O O O Hf O O O O W O Pm Pm Pm O O Pm O O Pm O O O O W O O O Pm", "tags": "11011101000011110100001111110101011001101010001011111001111110011000000121112121222212212121211121221121211211122111211112222122112212222121112211111111111111111111111", "positions_angstrom": [[7.788, 0.717, 11.514], [6.611, 8.889, 11.576], [5.738, 10.232, 6.408], [5.29, 4.912, 17.302], [3.458, 1.623, 19.167], [4.55, 2.091, 10.338], [6.43, 6.566, 7.636], [8.826, 5.899, 17.187], [1.25, 0.537, 7.521], [0.655, 1.933, 5.401], [3.642, 8.702, 6.846], [6.142, 5.999, 9.158], [6.217, 7.551, 12.405], [4.811, 6.229, 10.019], [10.077, 1.33, 9.24], [3.143, 8.439, 12.756], [0.728, 7.141, 8.037], [2.139, 1.773, 9.664], [9.621, 7.134, 5.49], [8.644, 1.46, 8.375], [10.139, 5.967, 7.795], [3.02, 0.403, 5.728], [3.172, 3.066, 13.646], [8.056, 9.624, 11.748], [5.4, 7.803, 13.778], [1.838, 2.948, 12.77], [10.1, 7.136, 12.109], [0.626, 0.333, 14.516], [0.461, 9.756, 5.295], [3.862, 8.208, 14.214], [0.999, 1.764, 8.558], [4.282, 4.698, 10.232], [2.16, 6.698, 7.385], [0.678, 7.377, 9.652], [6.465, 3.276, 11.414], [4.944, 6.432, 6.922], [1.363, 0.512, 5.905], [7.818, 2.365, 9.428], [0.673, 1.707, 15.384], [7.773, 0.113, 8.149], [3.596, 0.95, 9.761], [8.379, 9.39, 5.979], [6.118, 10.374, 15.237], [7.14, 9.61, 7.036], [4.124, 10.233, 6.786], [3.674, 7.267, 7.557], [4.308, 3.741, 12.644], [10.28, 2.947, 6.386], [10.464, 8.153, 10.891], [8.984, 7.365, 13.313], [2.394, 9.687, 12.119], [7.741, 2.341, 11.073], [9.867, 0.738, 13.542], [0.056, 8.493, 7.442], [9.87, 8.713, 5.989], [4.876, 3.468, 11.153], [9.123, 9.071, 10.608], [9.494, 6.778, 14.708], [7.531, 6.685, 12.859], [0.715, 9.478, 15.33], [8.308, 9.472, 16.633], [9.252, 5.818, 6.438], [8.962, 2.128, 6.924], [5.178, 6.724, 11.494], [9.992, 5.903, 16.081], [9.746, 4.379, 5.794], [3.961, 7.389, 9.152], [6.796, 8.162, 7.699], [7.65, 5.815, 6.844], [4.055, 0.388, 8.279], [0.745, 3.134, 7.701], [3.328, 10.385, 10.953], [5.21, 6.705, 23.174], [2.995, 4.252, 18.791], [5.115, 0.387, 19.382], [8.783, 5.713, 19.243], [5.209, 2.821, 24.648], [7.001, 8.291, 20.535], [3.459, 4.117, 24.278], [1.797, 0.38, 19.534], [1.71, 2.821, 24.65], [6.961, 9.368, 24.275], [10.46, 0.338, 22.889], [6.959, 2.867, 22.693], [5.243, 9.466, 20.8], [5.212, 8.073, 24.646], [5.209, 0.013, 24.7], [3.326, 9.57, 19.016], [3.458, 2.866, 22.693], [1.647, 5.647, 19.476], [3.46, 9.367, 24.275], [8.716, 9.44, 20.41], [6.957, 4.117, 24.278], [10.448, 3.07, 20.537], [1.689, 9.495, 20.997], [1.67, 4.264, 20.954], [3.46, 0.339, 22.886], [6.628, 1.778, 18.878], [8.708, 6.703, 23.176], [10.463, 8.118, 22.689], [5.017, 10.406, 17.332], [8.72, 1.756, 20.874], [10.46, 9.365, 24.277], [1.698, 1.732, 21.088], [3.461, 5.59, 22.888], [6.927, 6.808, 19.146], [5.244, 1.722, 21.055], [1.709, 6.703, 23.173], [3.418, 6.851, 18.991], [8.77, 4.27, 20.768], [0.062, 4.419, 18.905], [8.71, 8.072, 24.646], [8.709, 0.014, 24.705], [7.037, 3.005, 20.549], [5.185, 2.283, 16.343], [1.793, 6.962, 21.055], [10.46, 2.865, 22.696], [6.774, 3.268, 17.178], [10.443, 8.408, 20.566], [3.409, 3.111, 20.544], [8.385, 2.154, 16.799], [5.211, 1.454, 23.175], [3.461, 8.116, 22.691], [1.709, 5.263, 24.701], [5.209, 5.263, 24.702], [5.195, 5.692, 19.147], [1.71, 1.453, 23.177], [8.711, 2.822, 24.65], [0.438, 9.58, 18.72], [7.216, 4.278, 18.885], [8.706, 5.263, 24.704], [6.958, 5.589, 22.888], [0.39, 1.815, 18.882], [6.963, 8.118, 22.69], [1.709, 8.072, 24.644], [6.962, 0.341, 22.887], [1.71, 0.012, 24.703], [3.476, 8.253, 20.596], [10.459, 4.117, 24.279], [6.027, 7.676, 16.394], [5.147, 6.95, 21.002], [8.693, 6.982, 21.028], [8.712, 1.454, 23.178], [10.457, 5.589, 22.89], [1.817, 0.209, 13.241], [8.977, 2.969, 11.874], [1.049, 9.295, 11.304], [4.341, 0.828, 15.704], [3.9, 1.621, 14.049], [8.933, 2.797, 14.661], [8.902, 0.46, 18.497], [5.131, 5.409, 15.164], [3.304, 7.026, 15.111], [7.036, 4.023, 15.318], [0.374, 1.681, 11.739], [3.68, 9.532, 15.097], [0.006, 6.947, 19.21], [1.966, 8.416, 16.86], [3.121, 3.929, 15.002], [2.816, 0.992, 16.591], [10.309, 4.375, 15.578], [0.923, 6.403, 16.695], [6.552, 9.31, 16.719], [5.167, 4.211, 20.493], [6.707, 9.482, 18.694], [8.615, 8.976, 13.162], [1.568, 3.262, 16.866]]}, "structure_after_r2SCAN": {"cell_angstrom": [10.5, 10.5, 30.0], "elements": "O O O O O O Si O O O O O Si Si O O Si O O Si O O Si Si O O O Si O Si Si O O O O O Si O O O Si O O Si Si Si O Si Si Si Si Si O O Si Si O O O O O Si O O Si O O O O O O O Hf O Hf Hf O Hf Hf Hf O Hf O O O O O O O Hf Hf O Hf Hf O O O O Hf O O O Hf O O O O Hf O O O O O Hf O O O Hf Hf Hf O Hf O O O Hf Hf O O O O O O O O O O Hf Hf O O O Hf O O O O W O Pm Pm Pm O O Pm O O Pm O O O O W O O O Pm", "tags": "11011101000011110100001111110101011001101010001011111001111110011000000121112121222212212121211121221121211211122111211112222122112212222121112211111111111111111111111", "positions_angstrom": [[7.74, 0.829, 11.361], [6.616, 8.961, 11.358], [5.738, 10.232, 6.408], [5.399, 5.176, 17.01], [3.615, 1.861, 18.903], [4.544, 2.151, 10.296], [6.43, 6.566, 7.636], [8.922, 6.127, 16.934], [1.25, 0.537, 7.521], [0.655, 1.933, 5.401], [3.642, 8.702, 6.846], [6.142, 5.999, 9.158], [6.231, 7.684, 12.286], [4.805, 6.243, 10.01], [10.076, 1.343, 9.244], [3.019, 8.536, 12.738], [0.728, 7.141, 8.037], [2.132, 1.77, 9.664], [9.621, 7.134, 5.49], [8.644, 1.46, 8.375], [10.139, 5.967, 7.795], [3.02, 0.403, 5.728], [3.143, 3.251, 13.512], [8.034, 9.746, 11.57], [5.397, 8.027, 13.61], [1.834, 3.168, 12.591], [10.109, 7.313, 11.997], [0.626, 0.558, 14.408], [0.461, 9.756, 5.295], [3.884, 8.395, 14.136], [0.999, 1.764, 8.558], [4.235, 4.73, 10.137], [2.16, 6.698, 7.385], [0.712, 7.445, 9.623], [6.47, 3.392, 11.289], [4.944, 6.432, 6.922], [1.363, 0.512, 5.905], [7.821, 2.453, 9.33], [0.727, 1.954, 15.213], [7.773, 0.113, 8.149], [3.615, 0.979, 9.756], [8.379, 9.39, 5.979], [6.126, 10.633, 14.917], [7.14, 9.61, 7.036], [4.124, 10.233, 6.786], [3.674, 7.267, 7.557], [4.337, 3.916, 12.556], [10.28, 2.947, 6.386], [10.47, 8.314, 10.786], [9.0, 7.575, 13.192], [2.358, 9.805, 12.053], [7.749, 2.455, 10.98], [9.859, 0.975, 13.434], [0.056, 8.493, 7.442], [9.87, 8.713, 5.989], [4.876, 3.544, 11.085], [9.118, 9.19, 10.436], [9.581, 7.056, 14.562], [7.56, 6.862, 12.755], [0.76, 9.699, 15.189], [8.461, 9.964, 16.289], [9.252, 5.818, 6.438], [8.962, 2.128, 6.924], [5.205, 6.74, 11.466], [10.123, 6.159, 15.878], [9.746, 4.379, 5.794], [3.961, 7.389, 9.152], [6.796, 8.162, 7.699], [7.65, 5.815, 6.844], [4.055, 0.388, 8.279], [0.745, 3.134, 7.701], [3.396, 10.394, 10.916], [5.349, 7.006, 22.836], [3.002, 4.428, 18.417], [5.273, 0.678, 19.079], [8.909, 5.996, 18.967], [5.348, 3.122, 24.31], [7.155, 8.606, 20.211], [3.598, 4.418, 23.94], [1.927, 0.66, 19.183], [1.849, 3.123, 24.312], [7.1, 9.669, 23.937], [10.599, 0.64, 22.551], [7.098, 3.169, 22.355], [5.365, 9.744, 20.458], [5.351, 8.374, 24.307], [5.348, 0.315, 24.362], [3.401, 9.787, 18.645], [3.597, 3.168, 22.355], [1.774, 5.931, 19.131], [3.599, 9.669, 23.937], [8.863, 9.757, 20.088], [7.096, 4.418, 23.94], [10.581, 3.357, 20.209], [1.822, 9.806, 20.662], [1.798, 4.579, 20.632], [3.599, 0.641, 22.548], [6.763, 2.062, 18.545], [8.847, 7.005, 22.838], [10.602, 8.419, 22.351], [5.139, 10.636, 17.059], [8.858, 2.045, 20.483], [10.599, 9.666, 23.938], [1.809, 2.029, 20.733], [3.6, 5.891, 22.55], [7.08, 7.126, 18.828], [5.422, 2.014, 20.725], [1.848, 7.005, 22.835], [3.552, 7.084, 18.662], [8.912, 4.563, 20.472], [0.182, 4.681, 18.565], [8.849, 8.374, 24.308], [8.848, 0.315, 24.366], [7.165, 3.283, 20.23], [5.269, 2.54, 16.072], [1.932, 7.263, 20.708], [10.6, 3.166, 22.358], [6.879, 3.553, 16.894], [10.578, 8.708, 20.244], [3.514, 3.4, 20.21], [8.536, 2.479, 16.572], [5.35, 1.755, 22.837], [3.6, 8.418, 22.353], [1.848, 5.564, 24.363], [5.348, 5.565, 24.364], [5.38, 6.007, 18.849], [1.849, 1.755, 22.839], [8.85, 3.124, 24.312], [0.54, 9.862, 18.382], [7.317, 4.584, 18.601], [8.845, 5.564, 24.366], [7.097, 5.891, 22.55], [0.509, 2.091, 18.525], [7.102, 8.419, 22.352], [1.848, 8.373, 24.306], [7.101, 0.643, 22.549], [1.85, 0.314, 24.365], [3.6, 8.522, 20.257], [10.598, 4.419, 23.941], [6.339, 7.976, 16.083], [5.285, 7.237, 20.658], [8.823, 7.299, 20.704], [8.851, 1.756, 22.84], [10.596, 5.891, 22.552], [1.777, 0.411, 13.076], [9.002, 3.072, 11.752], [1.033, 9.488, 11.155], [4.387, 1.076, 15.517], [3.852, 1.794, 13.845], [9.065, 3.074, 14.508], [9.044, 0.76, 18.232], [5.09, 5.522, 14.932], [3.441, 7.208, 15.08], [7.11, 4.236, 15.001], [0.396, 1.842, 11.681], [3.673, 9.74, 14.98], [0.131, 7.222, 18.918], [2.044, 8.679, 16.694], [3.123, 4.131, 14.853], [2.89, 1.266, 16.446], [10.44, 4.643, 15.335], [1.036, 6.675, 16.497], [6.728, 9.64, 16.406], [5.256, 4.498, 20.141], [6.905, 9.804, 18.372], [8.605, 9.172, 12.993], [1.55, 3.51, 16.711]]}, "notes_on_the_results": {"known_limit": "Where our DFT code holds a lanthanide's 4f shell in the core, it uses pslibrary's PAW files with an added f projector. That projector was set by agreement with VASP, so a repeat in VASP isn't wholly independent. "}, "run_times": ["melt and quench of 2 cells with the learned potential PET-MAD, 64 runs (167 atoms): 3,200 to 5,192 s each on 4 vCPUs (AMD EPYC, Intel Xeon).", "r²SCAN relaxation in our DFT code, 128 runs (167 atoms): 168 to 844 s each on 16 vCPUs (AMD EPYC, Intel Xeon).", "HSE06 single point in our DFT code, 4 runs (167 atoms): 476 to 1,114 s each on 16 vCPUs (AMD EPYC, Intel Xeon)."]}